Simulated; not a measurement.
{"formula": "ZnSe", "space_group": "F-43m", "property": "a dopant's or impurity's charge states, levels and formation energy", "of": {"defect": "interstitial Ti"}, "series": ["Guests between the atoms in ZnSe (F-43m)", "Ti between the atoms in different crystals"], "results": {"r²SCAN": {"method": {"name": "r²SCAN supercell at one k-point, searched from several starting structures in PBEsol, corrected for its size, and set against HSE06's band edges, with the energies of the states that are stable or nearly so from a larger supercell of 128 atoms", "program": "VASP 6.6.1 for the supercells and the alignment of the band edges, and our DFT code for the host's permittivities, gap in HSE06 and competing phases, with our own scripts for the search, the relaxations and the size correction", "known_error": "As it's run here, against 10 measured levels of interstitials (all in Si or Ge), this method was 0.08 eV off on average, or 7% of the gap (18% at worst), where guessing mid-gap is 27% off. Any that it didn't find in the gap (2) count as at its edge. That passed our mark. The tests of the method as it's run here weren't blind: the calculation, and our rules for which values count, were refined after results on those cases had been seen, though nothing was fitted to them. Formation energies were checked only for 8 interstitial 3d metals in Si, and were 0.43 eV (16%) from measured ones on average, and mostly too low.", "formation_energies": "They are VASP's, all lowered by 0.08 eV, which is our DFT code's difference from it on single points at a charge of +2, each with its own elements. That is because VASP's PAW files here are lighter."}, "values": {"host_band_gap_in_HSE06_eV": 2.42, "stable_charges": [4, 3, 2, 1, 0], "further_charges_may_be_stable": true, "transition_levels": [{"charges": "+4/+3", "above_valence_band_eV": 0.17, "below_conduction_band_eV": 2.25}, {"charges": "+3/+2", "above_valence_band_eV": 0.25, "below_conduction_band_eV": 2.17}, {"charges": "+2/+1", "above_valence_band_eV": 1.42, "below_conduction_band_eV": 1.0}, {"charges": "+1/0", "above_valence_band_eV": null, "below_conduction_band_eV": null}], "formation_energy_with_fermi_level_at_valence_band_top_eV": {"+4": -0.81, "+3": -0.64, "+2": -0.39, "+1": 1.03, "0": null}, "formation_energy_with_fermi_level_in_mid_gap_eV": 2.03, "growth_for_these_energies": {"favours_the_defect": "most", "chemical_potentials_from_elements_at_0_K_eV": {"Ti": -0.95}, "in_equilibrium_with": ["solid TiZn₁₆ from the Materials Project", "solid Ti₃Se₄ from the Materials Project"]}, "unpaired_electrons": {"+4": 0, "+3": 1, "+2": 2, "+1": 3}, "capture_of_a_carrier": {"charge_before": 1, "captures": "hole", "zero_phonon_line_eV": 1.42, "relaxation_energy_eV": 0.28, "mean_phonon_energy_meV": 24, "huang_rhys_factor": 11.4, "classical_barrier_to_nonradiative_capture_eV": 1.18, "emission_peak_if_radiative_eV": 1.14, "emission_width_at_300_K_eV": 0.29}}, "bader_charges": {"method": "Bader's partition of r²SCAN's density in our DFT code, on VASP's structures and spins, in units of e. They are usually much smaller than formal charges.", "by_the_cell's_charge": {"+4": {"guest": 1.66, "nearest_neighbours": [{"element": "Se", "count": 4, "mean_charge": -0.81, "in_the_perfect_crystal": -0.84}]}, "+3": {"guest": 1.52, "nearest_neighbours": [{"element": "Se", "count": 4, "mean_charge": -0.88, "in_the_perfect_crystal": -0.84}]}, "+2": {"guest": 1.34, "nearest_neighbours": [{"element": "Zn", "count": 4, "mean_charge": 0.77, "in_the_perfect_crystal": 0.84}, {"element": "Se", "count": 6, "mean_charge": -0.88, "in_the_perfect_crystal": -0.84}]}, "+1": {"guest": 1.09, "nearest_neighbours": [{"element": "Zn", "count": 4, "mean_charge": 0.74, "in_the_perfect_crystal": 0.84}, {"element": "Se", "count": 6, "mean_charge": -0.89, "in_the_perfect_crystal": -0.84}]}}}, "second_code": {"method": "Our DFT code repeated the stable states in r²SCAN as single points on VASP's structures and spins, with its own PAW files and its own energies of the elements. It then searched each for a lower electronic state, with the spin free and the atoms held. The structures, the band edges, any change in a larger supercell and any hydrogen-like estimate are taken from the first calculation, so those aren't checked.", "levels_above_valence_band": {"(+4/+3)": {"VASP_eV": 0.17, "dft_eV": 0.16, "difference_as_percent_of_the_gap": -0.3}, "(+3/+2)": {"VASP_eV": 0.25, "dft_eV": 0.27, "difference_as_percent_of_the_gap": 0.7}, "(+2/+1)": {"VASP_eV": 1.42, "dft_eV": 1.44, "difference_as_percent_of_the_gap": 0.7}}, "formation_energy_from_the_elements_in_mid_gap": {"VASP_eV": 1.16, "dft_eV": 1.08, "difference_as_percent": -7.1}, "search_by_charge": {"+4": "It found no state more than 0.05 eV lower.", "+3": "It found no state more than 0.05 eV lower.", "+2": "It found no state more than 0.05 eV lower.", "+1": "It found no state more than 0.05 eV lower."}}, "g0w0": {"method": "Our DFT code ran G₀W₀ from r²SCAN, without spin–orbit coupling, on the host's own cell, with a k-mesh of 4×4×4, and on the defect's closed shells, with the supercell's 54 sites and one k-point. A closed shell's quasiparticle gives the level with the atoms held, and our own code corrects that for the cell's size, taking its charge as a point. VASP's energy of the relaxation that follows is added where an electron leaves, and subtracted where one arrives. A level that takes several electrons at once is the mean of its steps. These levels weren't converged in the cell's size or checked against measurements, and a d or f level can depend strongly on the functional from which G₀W₀ starts.", "host's_gap_eV": 2.77, "levels": {"(+4/+3)": {"r²SCAN's_level_as_percent_of_HSE06's_gap": 7, "G₀W₀'s_level_above_its_valence_band_eV": 0.43, "as_percent_of_its_gap": 16, "steps": [{"from_charge": 4, "to_charge": 3, "G₀W₀'s_level_with_the_atoms_held_eV": 0.59, "r²SCAN's_relaxation_energy_eV": 0.29, "change_in_a_larger_supercell_eV": 0.13}]}}}}, "HSE06": {"method": {"name": "HSE06 supercell at one k-point, with the atoms relaxed from where r²SCAN left them after a search in PBEsol, and corrected for its size, with r²SCAN's changes of energy in a larger supercell of 128 atoms", "program": "Our DFT code, after the semilocal runs in VASP 6.6.1, with our own scripts for the search, the relaxations and the size correction", "known_error": "As it's run here, against 9 measured levels of interstitials (all in Si or Ge), this method was 0.13 eV off on average, or 12% of the gap (28% at worst), where guessing mid-gap is 26% off. Any that it didn't find in the gap (2) count as at its edge. That missed our pass mark, since it lacked over a fifth of the levels. It gave no value for 1 more. The tests of the method as it's run here weren't blind: the calculation, and our rules for which values count, were refined after results on those cases had been seen, though nothing was fitted to them."}, "values": {"host_band_gap_eV": 2.42, "stable_charges": [3, 2, 1, 0], "further_charges_may_be_stable": true, "transition_levels": [{"charges": "+3/+2", "above_valence_band_eV": 0.13, "below_conduction_band_eV": 2.29}, {"charges": "+2/+1", "above_valence_band_eV": 1.58, "below_conduction_band_eV": 0.84}, {"charges": "+1/0", "above_valence_band_eV": null, "below_conduction_band_eV": null}], "capture_of_a_carrier": {"charge_before": 1, "captures": "hole", "zero_phonon_line_eV": 1.58, "relaxation_energy_eV": 0.26, "mean_phonon_energy_meV": 25, "huang_rhys_factor": 10.4, "classical_barrier_to_nonradiative_capture_eV": 1.64, "emission_peak_if_radiative_eV": 1.32, "emission_width_at_300_K_eV": 0.29}}}, "DD-RSH-CAM": {"method": {"name": "DD-RSH-CAM supercell at one k-point, with the atoms relaxed from where r²SCAN left them after a search in PBEsol, and corrected for its size, with r²SCAN's changes of energy in a larger supercell of 128 atoms", "program": "Our DFT code, after the semilocal runs in VASP 6.6.1, with our own scripts for the search, the relaxations and the size correction", "known_error": "As it's run here, against 9 measured levels of interstitials (all in Si or Ge), this method was 0.23 eV off on average, or 20% of the gap (54% at worst), and mostly too high, where guessing mid-gap is 26% off. Any that it didn't find in the gap (2) count as at its edge. That missed our pass mark, since it lacked over a fifth of the levels. It gave no value for 1 more. The tests of the method as it's run here weren't blind: the calculation, and our rules for which values count, were refined after results on those cases had been seen, though nothing was fitted to them."}, "values": {"host_band_gap_eV": 3.08, "stable_charges": [3, 2, 1, 0], "further_charges_may_be_stable": true, "transition_levels": [{"charges": "+3/+2", "above_valence_band_eV": 0.2, "below_conduction_band_eV": 2.88}, {"charges": "+2/+1", "above_valence_band_eV": 2.1, "below_conduction_band_eV": 0.98}, {"charges": "+1/0", "above_valence_band_eV": null, "below_conduction_band_eV": null}], "capture_of_a_carrier": {"charge_before": 1, "captures": "hole", "zero_phonon_line_eV": 2.1, "relaxation_energy_eV": 0.28, "mean_phonon_energy_meV": 26, "huang_rhys_factor": 10.6, "classical_barrier_to_nonradiative_capture_eV": 3.01, "emission_peak_if_radiative_eV": 1.83, "emission_width_at_300_K_eV": 0.29}}}}, "agreement": "The functionals r²SCAN, HSE06 and DD-RSH-CAM agree that this defect can turn positive (a donor level), but not on its charges: in r²SCAN it is stable at a charge of +4, +3, +2, +1 and 0; in HSE06 and DD-RSH-CAM at +3, +2, +1 and 0. A level counts here however deep it is, and needn't dope the crystal. Further charges may be stable in each. Of the levels that can be compared, (+2/+1) differs most: r²SCAN, HSE06 and DD-RSH-CAM put it 59%, 65% and 68% of the way up their gaps, and differ by 9% of the gap. Levels that aren't settled in r²SCAN, HSE06 and DD-RSH-CAM are left out of this comparison, and may differ more. These results aren't independent: the hybrids start from r²SCAN's structures and spins, or from each other's, and try no other charge, and r²SCAN takes HSE06's band edges.", "formation_energy_from_the_elements_in_mid_gap": {"about": "The guest comes from its element at 0 K, and any atom that it replaces returns to its own, so no compound limits their chemical potentials. The Fermi level is in the middle of HSE06's gap, and each method has its own lowest charge there. The elements have r²SCAN's structures and magnetic orders in each method, but for weak moments and moves worth under 0.05 eV, and any change that r²SCAN found in a larger supercell is added in each. Unless it's noted otherwise, the r²SCAN and rev-vdW-DF2 values are VASP's, shifted by our DFT code's difference from it on single points in r²SCAN. The HSE06 value comes from the same code and supercells as its levels, with no dispersion forces. The rev-vdW-DF2 value comes from single points in VASP on r²SCAN's structures and spins, at each charge within 0.5 eV of the lowest in r²SCAN. HSE06's and rev-vdW-DF2's formation energies haven't been checked against measurements. HSE06's value rests on elemental Ti, and a hybrid is poorly suited to a metal with partly filled d bands.", "r²SCAN": {"program": "VASP, shifted towards our DFT code", "charge": 2, "energy_eV": 1.08}, "HSE06": {"program": "our DFT code", "charge": 2, "energy_eV": 0.71, "by_charge_with_fermi_level_at_valence_band_top_eV": {"+3": -1.85, "+2": -1.71, "+1": -0.13}}, "rev-vdW-DF2": {"program": "VASP, shifted towards our DFT code", "charge": 2, "energy_eV": 1.41}, "agreement": {"on_the_sign": "they agree", "spread_eV": 0.7, "spread_as_percent_of_the_mean_size": 66}}, "explaining_quantities": {"about": "These are for the first supercell, and the charges that came out stable, except those whose energy is only an estimate. Each functional relaxes from the last one's structure, and stops once it's predicted to gain under 8 meV more (16 in r²SCAN, after its first step), so distances may be a few hundredths of an Å off its own minimum, or still the last one's. One k-point can split bonds that should be equal, by as much as 6% for a soft centre in a narrow gap, and so a splitting of that size doesn't show a real distortion. A guest's move off its site may be false too. Orbitals are Kohn–Sham ones at the supercell's one k-point, which misses the band edges, and count from that functional's own valence-band top with no correction for the cell's charge, so they aren't transition levels. The nearest atoms needn't all be bonded.", "host_band_edges_on_r²SCAN's_structure_with_the_mean_potentials_aligned": {"r²SCAN": {"valence_band_top_eV": 0.0, "conduction_band_bottom_eV": 1.86}, "HSE06": {"valence_band_top_eV": -0.34, "conduction_band_bottom_eV": 2.08}}, "host_static_permittivity_in_r²SCAN_principal_values": [9.5, 9.5, 9.5], "r²SCAN": {"moments_and_shares": "within VASP's atomic spheres", "by_charge": {"+4": {"nearest_atoms_Å": {"Se": [2.39, 2.39, 2.39, 2.39]}, "largest_move_of_a_host_atom_Å": 0.32, "the_cell's_moment_μB": 0, "highest_filled_orbital": {"eV": -0.25, "percent_on_the_guest": 1}, "lowest_empty_orbital": {"eV": 1.04, "percent_on_the_guest": 81}}, "+3": {"nearest_atoms_Å": {"Se": [2.45, 2.48, 2.48, 2.49], "Zn": [3.03, 3.03, 3.04, 3.04, 3.05]}, "largest_move_of_a_host_atom_Å": 0.26, "the_cell's_moment_μB": 1, "moment_on_the_guest_μB": 0.88, "highest_filled_orbital": {"eV": 0.66, "percent_on_the_guest": 77}, "lowest_empty_orbital": {"eV": 1.16, "percent_on_the_guest": 81}}, "+2": {"nearest_atoms_Å": {"Zn": [2.69, 2.69, 2.73, 2.74], "Se": [2.76, 2.8, 2.8, 2.81, 2.82, 2.82]}, "largest_move_of_a_host_atom_Å": 0.29, "the_cell's_moment_μB": 2, "moment_on_the_guest_μB": 1.54, "highest_filled_orbital": {"eV": 0.69, "percent_on_the_guest": 79}, "lowest_empty_orbital": {"eV": 1.51, "percent_on_the_guest": 80}}, "+1": {"nearest_atoms_Å": {"Zn": [2.64, 2.65, 2.68, 2.68], "Se": [2.84, 2.84, 2.84, 2.84, 2.85, 2.85]}, "largest_move_of_a_host_atom_Å": 0.22, "the_cell's_moment_μB": 3, "moment_on_the_guest_μB": 1.96, "highest_filled_orbital": {"eV": 1.62, "percent_on_the_guest": 77}, "lowest_empty_orbital": {"eV": 2.82, "percent_on_the_guest": 3}}}}, "HSE06": {"moments_and_shares": "Hirshfeld's and Voronoi's, in our DFT code", "by_charge": {"+3": {"nearest_atoms_Å": {"Se": [2.44, 2.45, 2.46, 2.46], "Zn": [3.04, 3.04, 3.05]}, "largest_move_of_a_host_atom_Å": 0.25, "the_cell's_moment_μB": 1, "moment_on_the_guest_μB": 0.86, "highest_filled_orbital": {"eV": 0.06, "percent_on_the_guest": 54}, "lowest_empty_orbital": {"eV": 2.12, "percent_on_the_guest": 67}}, "+2": {"nearest_atoms_Å": {"Zn": [2.71, 2.71, 2.72, 2.76], "Se": [2.75, 2.77, 2.77, 2.8, 2.8, 2.8]}, "largest_move_of_a_host_atom_Å": 0.31, "the_cell's_moment_μB": 2, "moment_on_the_guest_μB": 1.6, "highest_filled_orbital": {"eV": 0.31, "percent_on_the_guest": 64}, "lowest_empty_orbital": {"eV": 2.6, "percent_on_the_guest": 62}}, "+1": {"nearest_atoms_Å": {"Zn": [2.66, 2.66, 2.68, 2.68], "Se": [2.82, 2.82, 2.82, 2.82, 2.82, 2.83]}, "largest_move_of_a_host_atom_Å": 0.22, "the_cell's_moment_μB": 3, "moment_on_the_guest_μB": 2.08, "highest_filled_orbital": {"eV": 1.57, "percent_on_the_guest": 64}, "lowest_empty_orbital": {"eV": 3.44, "percent_on_the_guest": 2}}}}, "DD-RSH-CAM": {"moments_and_shares": "Hirshfeld's and Voronoi's, in our DFT code", "by_charge": {"+3": {"nearest_atoms_Å": {"Se": [2.44, 2.45, 2.45, 2.46]}, "largest_move_of_a_host_atom_Å": 0.24, "the_cell's_moment_μB": 1, "moment_on_the_guest_μB": 0.89, "highest_filled_orbital": {"eV": -0.27, "percent_on_the_guest": 3}, "lowest_empty_orbital": {"eV": 2.75, "percent_on_the_guest": 64}}, "+2": {"nearest_atoms_Å": {"Zn": [2.73, 2.73, 2.73, 2.77], "Se": [2.75, 2.76, 2.76, 2.79, 2.79, 2.79]}, "largest_move_of_a_host_atom_Å": 0.32, "the_cell's_moment_μB": 2, "moment_on_the_guest_μB": 1.65, "highest_filled_orbital": {"eV": -0.09, "percent_on_the_guest": 55}, "lowest_empty_orbital": {"eV": 3.49, "percent_on_the_guest": 52}}, "+1": {"nearest_atoms_Å": {"Zn": [2.67, 2.67, 2.68, 2.68], "Se": [2.81, 2.81, 2.81, 2.81, 2.81, 2.82]}, "largest_move_of_a_host_atom_Å": 0.23, "the_cell's_moment_μB": 3, "moment_on_the_guest_μB": 2.14, "highest_filled_orbital": {"eV": 1.55, "percent_on_the_guest": 66}, "lowest_empty_orbital": {"eV": 4.09, "percent_on_the_guest": 2}}}}}, "structure": {"host": {"relaxed_in": "r²SCAN", "relaxed_by": "our DFT code", "cell": {"a": 5.667}, "sites": [["Zn", "4a", 0, 0, 0], ["Se", "4c", 0.25, 0.25, 0.25]], "starting_structure": "a measured one from the Crystallography Open Database"}, "defect_in_r²SCAN": {"supercell_vectors_Å": [[-8.5, 0.0, 8.5], [0.0, 8.5, 8.5], [-8.5, 8.5, 0.0]], "the_16_nearest_atoms_from_the_guest_by_charge_Å": {"+4": [["Se", -1.38, -1.38, -1.38], ["Se", 1.38, -1.38, 1.38], ["Se", -1.38, 1.38, 1.38], ["Se", 1.38, 1.38, -1.38], ["Zn", 0.0, -3.08, -0.01], ["Zn", 3.09, 0.02, -0.01], ["Zn", -0.01, 0.02, 3.09], ["Zn", 0.0, 0.02, -3.1], ["Zn", -3.1, 0.02, 0.0], ["Zn", 0.0, 3.11, 0.0], ["Se", -4.27, -1.45, 1.44], ["Se", -1.44, -1.45, 4.27], ["Se", 4.27, -1.45, -1.45], ["Se", 1.44, -1.45, -4.27], ["Se", -1.44, -4.28, 1.44], ["Se", 1.44, -4.28, -1.45]], "+3": [["Se", -1.41, 1.44, 1.41], ["Se", 1.43, 1.44, -1.42], ["Se", -1.42, -1.45, -1.43], ["Se", 1.43, -1.45, 1.43], ["Zn", 0.0, 0.01, 3.03], ["Zn", 0.03, 0.03, -3.03], ["Zn", -3.04, 0.01, 0.0], ["Zn", 3.04, 0.03, -0.02], ["Zn", 0.0, -3.05, 0.0], ["Zn", 0.02, 3.09, -0.02], ["Se", -4.26, 1.44, -1.45], ["Se", -4.26, -1.44, 1.44], ["Se", -1.43, -1.44, 4.27], ["Se", -1.43, 1.44, -4.27], ["Se", 1.45, 1.44, 4.27], ["Se", 1.45, -1.44, -4.27]], "+2": [["Zn", -1.55, 1.56, -1.55], ["Zn", 1.56, 1.56, 1.54], ["Zn", 1.6, -1.53, -1.6], ["Zn", -1.6, -1.55, 1.59], ["Se", 0.0, -2.76, 0.0], ["Se", -0.01, -0.02, 2.8], ["Se", -2.8, -0.02, 0.02], ["Se", 0.02, -0.02, -2.81], ["Se", 0.0, 2.82, 0.0], ["Se", 2.82, -0.01, -0.02], ["Zn", 1.44, -4.24, 1.44], ["Zn", -1.44, -4.24, -1.44], ["Zn", 1.44, -1.43, 4.26], ["Zn", -4.26, -1.44, -1.44], ["Zn", -1.44, -1.44, -4.27], ["Zn", 4.27, -1.44, 1.44]], "+1": [["Zn", -1.53, 1.53, -1.53], ["Zn", 1.53, 1.53, 1.53], ["Zn", -1.54, -1.55, 1.54], ["Zn", 1.54, -1.55, -1.55], ["Se", 0.0, 2.84, 0.0], ["Se", -2.84, -0.02, 0.01], ["Se", 2.84, -0.02, -0.01], ["Se", 0.01, -0.02, -2.84], ["Se", -0.01, -0.02, 2.84], ["Se", 0.0, -2.85, 0.0], ["Zn", -4.25, 1.42, 1.45], ["Zn", -1.44, 1.42, 4.26], ["Zn", 1.44, 4.25, -1.44], ["Zn", 4.26, 1.42, -1.44], ["Zn", -1.44, 4.25, 1.44], ["Zn", 1.45, 1.42, -4.26]]}}}, "notes": {"on all the methods": ["Charges from +4 to −2 were calculated, in a supercell of 54 atoms whose images lie 12.0 Å apart. There, at one mean-value k-point, away from Γ, VASP relaxed 78 defect structures with PBEsol, and then, with r²SCAN, the best at each charge that the defect held. A relaxation stops, often at its first step in the second functional, once it is predicted to gain under 4 meV more in the first or 8 meV in the second (16 after its first step), and that gain is counted. One that runs out of steps may have up to 50 meV left. The size correction (after Kumagai and Oba) uses a static permittivity of 9.5. Of the structures in PBEsol, 40 began from random places, at charges of +4, +3, +2 and +1. Where PBEsol left other forms near the best there, the lowest few were relaxed in r²SCAN too. Last, seven in PBEsol began from the best structure of a nearby charge. That stage found no clearly lower state that is counted.", "Only its likeliest places and some random ones were calculated, so a lower one may have been missed.", "A guest that takes a host atom's site, and leaves that atom between the others, can count as this defect too, but the search often misses such forms. The values aren't compared with those of the two as separate defects, which may cost less.", "Only the nearest neighbours are listed, so longer bonds may be left out.", "Every value leaves out spin–orbit coupling, which in r²SCAN narrows the host's gap by 0.12 eV (7%).", "The host was relaxed with its symmetry kept. On a coarser k-mesh that both codes took, VASP's gap with the supercell's PAW files differs from our DFT code's in HSE06 by −0.020 eV (−0.8%), and in DD-RSH-CAM by −0.033 eV (−1.1%).", "DD-RSH-CAM's share of exact exchange comes from the electronic permittivity in r²SCAN, and wasn't made self-consistent. Fitted to the screening in the random-phase approximation on r²SCAN's bands, its inverse range is 1.23 Å⁻¹.", "The search can still miss a lower structure. In 91 settled defects of a random sample, twelve further random starting structures at each charge that they held lowered the least energy at some Fermi level by over 0.1 eV in 11, in r²SCAN's first supercell. The median of those falls was 0.4 eV (17% of the gap), and the largest 1.9 eV. Counting unstable charges too, 27 of 424 states fell by over 0.1 eV. This record's values include no such further random structures.", "To scale any error here, 0.1 eV is 4.1% of this crystal's gap in HSE06. The tests and other runs of ours that the methods' notes cite mostly used earlier builds of the programs."], "on r²SCAN": ["Aligned by the mean electrostatic potential, HSE06's valence-band top lies 0.34 eV below r²SCAN's, and its conduction-band bottom 0.22 eV above r²SCAN's, whose gap is 1.86 eV with the supercell's settings. Unless it is said below, a deep level stays put while those edges move, so its depth changes by that edge's shift.", "With r²SCAN, VASP also relaxed the states that are stable or nearly so in a larger supercell, of 128 atoms whose images lie 16.0 Å apart, and corrected them likewise. That changed their energies by −0.23 eV at +4, −0.10 eV at +3, −0.04 eV at +2 and −0.01 eV at +1. The results include those changes, while the structures and the relaxation that follows a capture are the first cell's. Any other charge takes the change of the nearest one that was repeated. Counting from the valence-band top, the first cell alone gave (+4/+3) at 0.04 eV; (+3/+2) at 0.19 eV; (+2/+1) at 1.39 eV; (+1/0) not settled. A still larger cell might move (+4/+3) by up to as much again, either way.", "The level (+1/0) isn't given: a further electron may well be held like the one before it, but this method can't show how deeply. It isn't known whether the defect can turn negative.", "At a charge of +4, it has 4 Se at 2.39 Å. At a charge of +3, with one unpaired electron and 96% of the atoms' spin on one Ti, it has 4 Se at 2.45 to 2.49 Å. At a charge of +2, with two unpaired electrons and 90% of the atoms' spin on one Ti, it has 4 Zn at 2.69 to 2.74 Å and 6 Se at 2.76 to 2.82 Å. At a charge of +1, with three unpaired electrons and 83% of the atoms' spin on one Ti, it has 4 Zn at 2.64 to 2.68 Å and 6 Se at 2.84 Å.", "From its element at 0 K, whatever else that would form, it costs 0.95 eV less.", "At a charge of +1 the defect can capture a hole from the valence-band top, which frees 1.42 eV. The atoms then move, by 1.7 amu^½ Å in mass-weighted distance, and give 0.28 eV to phonons, so the emission peaks at 1.14 eV. Of that relaxation, 0.13 eV is the correction for the cell's size, mostly for the ions' polarisation beyond it. The motion and its forces are only those within the cell. By the forces that set off that motion, the phonons' mean energy is 24 meV, and so the Huang–Rhys factor is 11. That makes the band 0.19 eV wide at half its height in the cold, and 0.29 eV at 300 K. The two states' parabolas cross 1.2 eV up, which is the classical barrier to capture without light. Any error in HSE06's gap passes into these energies. Stiff modes rule the phonons' mean energy, so the Huang–Rhys factor is a lower bound. This isn't the light of a transition within Ti's own d or f shells, which wasn't calculated. In our tests of an earlier version of this method in GaN, emission peaks were 0.15 to 0.9 eV too low, or 4 to 26% of its gap.", "Where Ti has a partly filled d or f shell, its levels are less sure, since r²SCAN misplaces such a shell. At a charge of 0 a state with two unpaired electrons lay lowest in PBEsol, but had some of its charge in a band. So the one that was kept, with no unpaired electrons, may be an excited state, and that charge more stable than it seems. That near the valence-band top, and at so high a charge, (+4/+3) and (+3/+2) may not lie in the gap at all, given the error of the correction for the cell's size.", "These further numbers aren't settled. By r²SCAN's own states, at +4, +3, +2, +1, 0, −1 and −2, (+1/0) lies 1.29 eV inside the conduction band.", "These numbers aren't settled, and are only for information. With the Fermi level at the valence-band top, the formation energy came out at 3.43 eV or less at a charge of 0. A bound isn't a run's energy, but that of the next charge with a weakly bound carrier added.", "With the Fermi level at the valence-band top, the formation energy is 7.41 eV at a charge of −1 and 10.93 eV at −2. By these runs those charges are never stable, and in a larger cell the defect may not keep them.", "With the Fermi level less than 0.21 eV above the valence-band top its energy is below zero, so it would form until it had pushed the Fermi level back.", "The size correction reaches 3.4 eV in the first supercell, so the energy at a charge of +4 and +3 is less sure. The level (+4/+3) lies inside r²SCAN's own valence band, and would leave the gap if it moved with that edge to HSE06's. The level (+3/+2) lies inside r²SCAN's own valence band, and would leave the gap if it moved with that edge to HSE06's. The charge +3 is stable by only 0.04 eV, which is within this method's error, so it may not be stable at all. HSE06 often makes so wide a gap too narrow, by a few tenths of an eV or, in the widest, by over 2 eV, so levels may lie further from one edge or both than is given, and one just inside the true gap may be missed. The edges' error also passes into the formation energies of charged states, and of those with a shallow or localised carrier.", "The chemical potentials rest on energies at 0 K in r²SCAN, by our DFT code, of the elements, the host and any competing phases, each relaxed within its symmetry and searched for lower magnetic states in small cells. Those phases were picked from lists of known and predicted crystals by earlier calculations and learned potentials' estimates, so one may have been missed. Unmeasured cells that seem to be only the host with a little of the guest weren't counted."], "on HSE06": ["Our DFT code then relaxed the perfect cell and eight of the defect's structures in HSE06, on the same lattice. The perfect cell's atoms hardly moved. The valence-band top is the perfect cell's highest level, moved by HSE06's step from its k-point to the true top, and the gap of 2.4 eV is HSE06's by our DFT code.", "At each structure's end our DFT code searched for a lower electronic state, with the net spin free. The atoms were held in that search, so it can miss a state that is lower only once they have moved. At a charge of 0 it found a state 0.50 eV lower, with a net moment of 2.0 μB, which isn't counted, since a carrier is in a band or a wide orbital there, which gains too much by exchange with itself in so small a cell.", "With r²SCAN, VASP also relaxed the states that are stable or nearly so in a larger supercell, of 128 atoms whose images lie 16.0 Å apart, and corrected them likewise. That changed their energies by −0.23 eV at +4, −0.10 eV at +3, −0.04 eV at +2 and −0.01 eV at +1. HSE06 wasn't run in that cell, and its energies at those charges are given the same changes. A still larger cell might move a level by up to as much again, either way. Any other charge takes the change of the nearest one that was repeated.", "As the Fermi level rises through the gap, the defect's charge goes from +3 to +2, then +1, then 0. (+3/+2) lies 0.13 eV above the valence-band top and 2.29 eV below the conduction-band bottom. (+2/+1) lies 1.58 eV above the valence-band top and 0.84 eV below the conduction-band bottom. (+1/0) isn't settled: at a charge of 0, a further electron may well be held like the one before it, but this method can't show by how much. It isn't known whether the defect can turn negative.", "Counting from the valence-band top, the study from r²SCAN's energies, in the same gap, has (+4/+3) at 0.17 eV; (+3/+2) at 0.25 eV; (+2/+1) at 1.42 eV; (+1/0) not settled.", "At a charge of +3, with one unpaired electron and 85% of the atoms' spin on one Ti, it has 4 Se at 2.45 Å. At a charge of +2, with two unpaired electrons and 80% of the atoms' spin on one Ti, it has 4 Zn at 2.71 to 2.76 Å and 6 Se at 2.75 to 2.80 Å. At a charge of +1, with three unpaired electrons and 69% of the atoms' spin on one Ti, it has 4 Zn at 2.67 Å and 6 Se at 2.82 Å.", "The defect's own relaxation in HSE06 gained 0.01 eV at +4, 0.02 eV at +3, 0.02 eV at +2, 0.02 eV at +1, 0.01 eV at 0, 0.03 eV at −1 and 0.08 eV at −2.", "At a charge of +1 the defect can capture a hole from the valence-band top, which frees 1.58 eV. The atoms then move, by 1.7 amu^½ Å in mass-weighted distance, and give 0.26 eV to phonons, so the emission peaks at 1.32 eV. Of that relaxation, 0.12 eV is the correction for the cell's size, mostly for the ions' polarisation beyond it. The motion and its forces are only those within the cell. By the forces that set off that motion, the phonons' mean energy is 25 meV, and so the Huang–Rhys factor is 10. That makes the band 0.19 eV wide at half its height in the cold, and 0.29 eV at 300 K. The two states' parabolas cross 1.6 eV up, which is the classical barrier to capture without light. Any error in HSE06's gap passes into these energies. Stiff modes rule the phonons' mean energy, so the Huang–Rhys factor is a lower bound. This isn't the light of a transition within Ti's own d or f shells, which wasn't calculated. This hybrid's light, as it's calculated here, wasn't checked against measurement.", "Where Ti has a partly filled d or f shell, its levels are less sure, since its starting structures and spins come from semilocal functionals, and a hybrid too can misplace such a shell. That near the valence-band top, and at so high a charge, (+3/+2) may not lie in the gap at all, given the error of the correction for the cell's size.", "These further numbers aren't settled. Another state at a charge of 0 isn't counted, since some of the charge is in a band. If it is counted, then by HSE06's own states, at +4, +3, +2, +1, 0, −1 and −2, (+1/0) lies 0.78 eV inside the conduction band. The energy of so spread an electron depends on the cell. At its one k-point, the perfect crystal's lowest empty level lies 1.12 eV above the conduction-band bottom, and the electron gains up to 0.11 eV by exchange with itself.", "HSE06 often makes so wide a gap too narrow, by a few tenths of an eV or, in the widest, by over 2 eV, so levels may lie further from one edge or both than is given, and one just inside the true gap may be missed."], "on DD-RSH-CAM": ["Our DFT code then relaxed the perfect cell and nine of the defect's structures in DD-RSH-CAM, on the same lattice. The perfect cell's atoms hardly moved. The valence-band top is the perfect cell's highest level, moved by DD-RSH-CAM's step from its k-point to the true top, and the gap of 3.1 eV is DD-RSH-CAM's by our DFT code. DD-RSH-CAM's share of exact exchange falls from 100% at short range to 16% at long range, which is the inverse of the crystal's electronic permittivity, and is half way between at 0.4 Å.", "At each structure's end our DFT code searched for a lower electronic state, with the net spin free. The atoms were held in that search, so it can miss a state that is lower only once they have moved. At a charge of 0 it found a state 0.80 eV lower, with a net moment of 2.0 μB, which isn't counted, since a carrier is in a band or a wide orbital there, which gains too much by exchange with itself in so small a cell.", "With r²SCAN, VASP also relaxed the states that are stable or nearly so in a larger supercell, of 128 atoms whose images lie 16.0 Å apart, and corrected them likewise. That changed their energies by −0.23 eV at +4, −0.10 eV at +3, −0.04 eV at +2 and −0.01 eV at +1. DD-RSH-CAM wasn't run in that cell, and its energies at those charges are given the same changes. A still larger cell might move a level by up to as much again, either way. Any other charge takes the change of the nearest one that was repeated.", "As the Fermi level rises through the gap, the defect's charge goes from +3 to +2, then +1, then 0. (+3/+2) lies 0.20 eV above the valence-band top and 2.88 eV below the conduction-band bottom. (+2/+1) lies 2.10 eV above the valence-band top and 0.98 eV below the conduction-band bottom. (+1/0) isn't settled: at a charge of 0, a further electron may well be held like the one before it, but this method can't show by how much. It isn't known whether the defect can turn negative.", "Counting from the valence-band top, the study from r²SCAN's energies, in HSE06's gap of 2.4 eV, has (+4/+3) at 0.17 eV; (+3/+2) at 0.25 eV; (+2/+1) at 1.42 eV; (+1/0) not settled. That puts (+4/+3) 2.25 eV, (+3/+2) 2.17 eV and (+2/+1) 1.00 eV below HSE06's conduction-band bottom.", "At a charge of +3, with one unpaired electron and 87% of the atoms' spin on one Ti, it has 4 Se at 2.45 Å. At a charge of +2, with two unpaired electrons and 83% of the atoms' spin on one Ti, it has 4 Zn at 2.73 to 2.77 Å and 6 Se at 2.75 to 2.79 Å. At a charge of +1, with three unpaired electrons and 71% of the atoms' spin on one Ti, it has 4 Zn at 2.68 Å and 6 Se at 2.81 Å.", "The defect's own relaxation in DD-RSH-CAM gained 0.02 eV at +4, 0.04 eV at +3, 0.04 eV at +2, 0.03 eV at +1, 0.04 eV at 0, 0.07 eV at −1 and 0.44 eV at −2.", "At a charge of +1 the defect can capture a hole from the valence-band top, which frees 2.10 eV. The atoms then move, by 1.7 amu^½ Å in mass-weighted distance, and give 0.28 eV to phonons, so the emission peaks at 1.83 eV. Of that relaxation, 0.12 eV is the correction for the cell's size, mostly for the ions' polarisation beyond it. The motion and its forces are only those within the cell. By the forces that set off that motion, the phonons' mean energy is 26 meV, and so the Huang–Rhys factor is 11. That makes the band 0.20 eV wide at half its height in the cold, and 0.29 eV at 300 K. The two states' parabolas cross 3.0 eV up, which is the classical barrier to capture without light. Any error in DD-RSH-CAM's gap passes into these energies. Stiff modes rule the phonons' mean energy, so the Huang–Rhys factor is a lower bound. This isn't the light of a transition within Ti's own d or f shells, which wasn't calculated. This hybrid's light, as it's calculated here, wasn't checked against measurement.", "Where Ti has a partly filled d or f shell, its levels are less sure, since its starting structures and spins come from semilocal functionals, and a hybrid too can misplace such a shell. That near the valence-band top, and at so high a charge, (+3/+2) may not lie in the gap at all, given the error of the correction for the cell's size.", "These further numbers aren't settled. Another state at a charge of 0 isn't counted, since some of the charge is in a band. If it is counted, then by DD-RSH-CAM's own states, at +4, +3, +2, +1, 0, −1 and −2, (+1/0) lies 0.61 eV inside the conduction band. The energy of so spread an electron depends on the cell. At its one k-point, the perfect crystal's lowest empty level lies 1.11 eV above the conduction-band bottom, and the electron gains up to 0.26 eV by exchange with itself."]}, "run_times": ["HSE06 single point, with a search for lower states, in our DFT code (54 atoms): 17 s on one H100.", "HSE06 relaxation, with a search for lower states, in our DFT code (54 atoms): 15 s on one H200.", "HSE06 band edges of the host in our DFT code (2 atoms): 7 s on 16 vCPUs (AMD EPYC).", "HSE06 relaxation, with a search for lower states, in our DFT code, 8 runs (55 atoms): 599 to 1,444 s each on 8 vCPUs (AMD EPYC, Intel Xeon).", "DD-RSH-CAM single point, with a search for lower states, in our DFT code (54 atoms): 27 s on one H200.", "DD-RSH-CAM relaxation, with a search for lower states, in our DFT code (54 atoms): 15 s on one H200.", "DD-RSH-CAM band edges of the host in our DFT code (2 atoms): 10 s on 16 vCPUs (AMD EPYC).", "DD-RSH-CAM relaxation, with a search for lower states, in our DFT code, 10 runs (54 to 55 atoms): 429 to 3,071 s each on 8 vCPUs (AMD EPYC, Intel Xeon).", "HSE06 single point, with a search for lower states, in our DFT code (55 atoms): 752 s on 8 vCPUs (Intel Xeon).", "DD-RSH-CAM single point, with a search for lower states, in our DFT code (55 atoms): 1,687 s on 8 vCPUs (Intel Xeon).", "HSE06 single point of a reference in our DFT code (2 atoms): 21 s on 8 vCPUs (AMD EPYC).", "r²SCAN single point, with a search for lower states, in our DFT code, 5 runs (54 to 55 atoms): 35 to 668 s each on 8 vCPUs (AMD EPYC, Intel Xeon).", "r²SCAN single point of a reference in our DFT code (2 atoms): 6 s on 8 vCPUs (AMD EPYC).", "G₀W₀ of the host in our DFT code (2 atoms): 6 s on 16 vCPUs (AMD EPYC).", "G₀W₀ of a doped supercell in our DFT code (55 atoms): 290 s on 16 vCPUs (Intel Xeon)."]}